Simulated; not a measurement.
{"material": "Fm-3m ZrN(100) on Pm-3m YPd₃(100)", "family": "joints between two conductors", "design": {"substrate": "YPd3", "film": "ZrN", "fit": 1}, "method": "One abrupt interface between two stoichiometric slabs in vacuum, at 0 K, with the film strained to the substrate. Each crystal was relaxed beforehand in r²SCAN+rVV10 in VASP. The learned potential PET-MAD ranked its faces and endings, and with D3 chose the arrangement, and but for a ferromagnet set the film's thinning and inner displacements and each slab's far face, which DFT holds as they are. r²SCAN+rVV10 in our DFT code (PAW, 480 eV, dipole correction) relaxed up to 6 Å on each side of the interface, and the same atoms of each slab alone, for up to three pairs of endings. The values are those of the pair with the highest work of separation less what its two cuts cost in the potential.", "check_against_measurements": {"summary": "The works were compared with published values for 30 pairs. The 6 pairs of solid elements, whose values rest on estimated surface energies, were 0.27 J/m² off (root mean square), but the 24 of a metal on a carbide, nitride or boride, mostly measured as liquid drops and then raised by 28% (the median by which the solid metals' calculated surface energies exceed their liquids' measured surface tensions), were 1.3 J/m² too high on average, and their differences hardly beat predicting none (1.15 against 1.26 J/m²). The work functions of 41 faces, nearly all of elements, were 0.31 eV off, and 0.11 eV too low on average. Works between other compounds, and the distance, are unchecked. About a fifth of the library was added after this comparison: most of its magnets, ordered alloys and semimetals, every crystal of over 24 atoms, and those with Pr, Nd or a noble gas.", "properties": {"work of separation": {"bar": "missed, with an error in a change of 1.18 J/m², against a bar of 0.45 and 1.44 for predicting no change", "least_change_taken_as_resolved": "1.45 J/m²"}, "contact potential": {"bar": "missed, with an error in a change of 0.41 eV, against a bar of 0.30 and 0.82 for predicting no change", "least_change_taken_as_resolved": "0.45 eV"}}}, "known_limit": "Where a line on other endings gives only their values, their warnings weren't printed. Such an ending may have a field, charge in its bands, next to no gap or rearranged atoms, as about half of those in a test of junctions did.", "warnings": ["Nothing tests whether the two crystals would react, or whether this interface could be grown. Other faces, endings or oxygen contents can give very different values."], "substrate": {"formula": "YPd3", "space_group": "Pm-3m", "lattice_lengths_A": [4.083, 4.083, 4.083], "face": "(100)", "cells_in_the_ending": 1, "outer_planes_before_relaxing": "Pd₂, YPd at 2.0 Å", "bare_work_function_eV": 4.77}, "film": {"formula": "ZrN", "space_group": "Fm-3m", "lattice_lengths_A": [4.58, 4.58, 4.58], "face": "(100)", "cells_in_the_ending": 1, "outer_planes_before_relaxing": "ZrN, ZrN at 2.3 Å", "bare_work_function_eV": 2.14}, "fit": "8 cells of ZrN(100) on 5 of YPd₃(100), with [010] along [012], in 83.4 Å² and 156 atoms; the film is strained by −0.3% and −0.3% in the plane and +0.3% along its normal", "values": {"work_of_separation_J_per_m2": 2.78, "shortest_distance_across_A": 2.26, "contact_potential_eV": -2.63}, "standard_errors": {}, "definitions": {"work_of_separation_J_per_m2": "The energy to part the interface into two relaxed slabs, with the film still strained.", "shortest_distance_across_A": "The shortest distance between an atom of the substrate and one of the film.", "contact_potential_eV": "The film's work function less the substrate's, on the bare faces that join."}, "search": ["the learned potential PET-MAD, with D3's dispersion, relaxed 32 placings of 2 pairs of endings, and has a work of separation of 2.70 J/m² for this one", "YPd₃ ends, before relaxing and in one cell of its face, in Pd₂, YPd at 2.0 Å", "ZrN ends, before relaxing and in one cell of its face, in ZrN, ZrN at 2.3 Å"], "other_endings": ["in the same DFT with YPd₃ ending in YPd, Pd₂ at 2.0 Å, which ranks 1.10 J/m² behind: contact potential −1.51 eV and work of separation 1.66 J/m²"], "bonding": "shortest distance across 2.26 Å (N–Pd, the film's atom first); contacts within 1.17 times their covalent radii and 0.7 Å of both atoms' shortest: N–Pd 2.4 per nm² at 2.26 Å, Zr–Pd 19.2 per nm² at 2.60–3.20 Å", "structure": {"cell_A": [[4.083, 8.166, 0.0], [-8.166, 4.083, 0.0], [0.0, 0.0, 38.4]], "symbols": "Y Pd Pd Pd Y Pd Pd Pd Y Pd Pd Pd Y Pd Pd Pd Y Pd Pd Pd Y Pd Pd Pd Y Pd Pd Pd Y Pd Pd Pd Y Pd Pd Pd Y Pd Pd Pd Y Pd Pd Pd Y Pd Pd Pd Y Pd Pd Pd Y Pd Pd Pd Y Pd Pd Pd Zr N Zr N Zr N Zr N Zr N Zr N Zr N Zr N Zr N Zr N Zr N Zr N Zr N Zr N Zr N Zr N Zr N Zr N Zr N Zr N Zr N Zr N Zr N Zr N Zr N Zr N Zr N Zr N Zr N Zr N Zr N Zr N Zr N Zr N Zr N Zr N Zr N Zr N Zr N Zr N Zr N Zr N Zr N Zr N Zr N Zr N Zr N Zr N", "substrate_atoms": 60, "positions_from_the_learned_potential_A": [[-4.08, 4.09, 7.06], [-2.04, 6.12, 7.3], [-4.08, 6.13, 9.15], [-2.04, 4.08, 9.15], [-4.09, 4.08, 11.22], [-2.04, 6.13, 11.21], [-4.08, 6.12, 13.25], [-2.04, 4.08, 13.25], [-4.08, 4.03, 15.28], [-2.04, 6.13, 15.27], [-4.08, 6.07, 17.26], [-1.99, 4.09, 17.26], [-4.08, 8.17, 7.06], [-2.04, 10.21, 7.3], [-4.08, 10.21, 9.15], [-2.04, 8.17, 9.15], [-4.09, 8.17, 11.22], [-2.04, 10.21, 11.21], [-4.07, 10.2, 13.24], [-2.05, 8.16, 13.25], [-4.13, 8.16, 15.27], [-2.0, 10.21, 15.28], [-3.97, 10.24, 17.26], [-2.09, 8.16, 17.27], [0.0, 0.0, 7.06], [-6.13, 6.12, 7.3], [-0.0, 2.04, 9.15], [-6.13, 4.08, 9.15], [4.08, 8.17, 11.22], [-6.13, 6.13, 11.21], [-0.02, 2.05, 13.24], [-6.12, 4.1, 13.24], [-0.0, 0.0, 15.22], [-6.13, 6.17, 15.28], [-0.1, 2.01, 17.27], [-6.16, 4.18, 17.26], [0.0, 4.09, 7.06], [2.04, 6.12, 7.3], [-0.0, 6.13, 9.15], [2.04, 4.08, 9.15], [-0.0, 4.08, 11.22], [2.04, 6.13, 11.21], [0.0, 6.13, 13.25], [2.04, 4.08, 13.22], [0.05, 4.09, 15.27], [2.05, 6.08, 15.28], [-0.0, 6.18, 17.26], [2.05, 4.09, 17.55], [0.0, 8.17, 7.06], [-2.04, 2.04, 7.3], [-4.08, 2.04, 9.15], [2.04, 8.17, 9.15], [-0.0, 8.17, 11.22], [-2.04, 2.04, 11.21], [-4.08, 2.04, 13.21], [2.03, 8.15, 13.24], [-0.0, 8.21, 15.28], [-2.08, 2.04, 15.28], [-4.07, 2.04, 17.55], [2.08, 8.06, 17.26], [1.05, 7.15, 31.13], [-2.01, 1.02, 31.34], [-0.99, 8.16, 28.94], [1.05, 7.14, 28.98], [1.05, 7.14, 26.67], [0.03, 5.1, 26.67], [-0.99, 8.16, 24.37], [1.05, 7.14, 24.37], [1.05, 7.15, 22.09], [-0.99, 8.17, 21.99], [-0.94, 8.12, 19.66], [1.04, 7.15, 19.86], [-0.99, 3.06, 31.13], [0.03, 5.1, 31.34], [-3.03, 4.08, 28.94], [-0.99, 3.06, 28.98], [-0.99, 3.06, 26.67], [-2.01, 1.02, 26.67], [-3.03, 4.08, 24.37], [-0.99, 3.06, 24.37], [-0.99, 3.06, 22.09], [-3.04, 4.08, 21.99], [-3.09, 4.12, 19.67], [-0.98, 3.07, 19.86], [-6.09, 8.17, 31.13], [-5.07, 10.21, 31.34], [0.03, 5.1, 28.94], [-6.09, 8.16, 28.98], [-6.09, 8.16, 26.67], [-7.11, 6.12, 26.67], [0.03, 5.1, 24.37], [-6.09, 8.16, 24.37], [-6.1, 8.17, 22.08], [0.03, 5.1, 21.99], [-0.01, 5.05, 19.66], [-6.09, 8.16, 19.85], [-3.03, 9.19, 31.13], [-6.09, 3.06, 31.34], [-5.07, 10.21, 28.94], [-3.03, 9.19, 28.98], [-3.03, 9.19, 26.67], [-4.05, 7.14, 26.67], [-5.07, 10.21, 24.37], [-3.03, 9.19, 24.37], [-3.04, 9.19, 22.09], [-5.08, 10.21, 21.99], [3.02, 6.16, 19.65], [-3.04, 9.18, 19.86], [-8.13, 4.08, 31.13], [-7.11, 6.13, 31.34], [-2.01, 1.02, 28.94], [-8.13, 4.08, 28.98], [-8.14, 4.08, 26.67], [-5.07, 10.21, 26.67], [-2.01, 1.02, 24.37], [-8.14, 4.08, 24.37], [-8.14, 4.08, 22.08], [-2.01, 1.03, 21.99], [-1.97, 1.09, 19.65], [-8.14, 4.08, 19.89], [-5.07, 5.1, 31.13], [-4.05, 7.15, 31.34], [-7.12, 6.12, 28.94], [-5.07, 5.1, 28.98], [-5.07, 5.1, 26.67], [-6.09, 3.06, 26.67], [-7.11, 6.12, 24.37], [-5.07, 5.1, 24.37], [-5.08, 5.1, 22.09], [-7.11, 6.13, 21.99], [-7.04, 6.08, 19.64], [-5.07, 5.09, 19.86], [-2.01, 6.12, 31.13], [-0.99, 8.17, 31.34], [-4.05, 7.14, 28.94], [-2.01, 6.12, 28.98], [-2.01, 6.12, 26.67], [-3.03, 4.08, 26.67], [-4.05, 7.14, 24.37], [-2.01, 6.12, 24.37], [-2.01, 6.12, 22.09], [-4.05, 7.15, 21.99], [-4.01, 7.2, 19.66], [-2.01, 6.12, 19.91], [-4.05, 2.04, 31.13], [-3.03, 4.08, 31.34], [-6.09, 3.06, 28.94], [-4.05, 2.04, 28.98], [-4.05, 2.04, 26.67], [-0.99, 8.16, 26.67], [-6.09, 3.06, 24.37], [-4.05, 2.04, 24.37], [-4.05, 2.04, 22.09], [-6.09, 3.06, 21.99], [-2.05, 11.15, 19.65], [-4.05, 2.04, 19.85]], "relaxed_positions_A": [[-4.08, 4.09, 7.06], [-2.04, 6.12, 7.3], [-4.08, 6.13, 9.15], [-2.04, 4.08, 9.15], [-4.09, 4.08, 11.22], [-2.04, 6.13, 11.21], [-4.08, 6.12, 13.26], [-2.04, 4.09, 13.26], [-4.07, 4.04, 15.25], [-2.04, 6.13, 15.34], [-4.1, 6.06, 17.28], [-1.97, 4.07, 17.27], [-4.08, 8.17, 7.06], [-2.04, 10.21, 7.3], [-4.08, 10.21, 9.15], [-2.04, 8.17, 9.15], [-4.09, 8.17, 11.22], [-2.04, 10.21, 11.21], [-4.07, 10.2, 13.25], [-2.05, 8.16, 13.26], [-4.13, 8.16, 15.26], [-1.99, 10.22, 15.32], [-3.98, 10.25, 17.26], [-2.11, 8.18, 17.28], [0.0, 0.0, 7.06], [-6.13, 6.12, 7.3], [-0.0, 2.04, 9.15], [-6.13, 4.08, 9.15], [4.08, 8.17, 11.22], [-6.13, 6.13, 11.21], [-0.01, 2.05, 13.25], [-6.12, 4.09, 13.25], [-0.0, 0.0, 15.21], [-6.13, 6.17, 15.32], [-0.1, 2.0, 17.27], [-6.17, 4.18, 17.26], [0.0, 4.09, 7.06], [2.04, 6.12, 7.3], [-0.0, 6.13, 9.15], [2.04, 4.08, 9.15], [-0.0, 4.08, 11.22], [2.04, 6.13, 11.21], [-0.01, 6.13, 13.26], [2.04, 4.08, 13.23], [0.05, 4.09, 15.25], [2.05, 6.08, 15.32], [0.01, 6.19, 17.27], [2.05, 4.09, 17.58], [0.0, 8.17, 7.06], [-2.04, 2.04, 7.3], [-4.08, 2.04, 9.15], [2.04, 8.17, 9.15], [-0.0, 8.17, 11.22], [-2.04, 2.04, 11.21], [-4.08, 2.04, 13.23], [2.03, 8.16, 13.25], [-0.01, 8.21, 15.26], [-2.09, 2.03, 15.32], [-4.08, 2.04, 17.58], [2.08, 8.06, 17.26], [1.05, 7.15, 31.13], [-2.01, 1.02, 31.33], [-1.0, 8.16, 28.94], [1.05, 7.14, 28.97], [1.05, 7.14, 26.66], [0.03, 5.1, 26.66], [-1.0, 8.16, 24.37], [1.05, 7.14, 24.37], [1.05, 7.15, 22.08], [-0.99, 8.17, 21.97], [-0.94, 8.11, 19.61], [1.04, 7.15, 19.87], [-0.99, 3.06, 31.13], [0.03, 5.1, 31.33], [-3.04, 4.08, 28.94], [-0.99, 3.06, 28.97], [-1.0, 3.06, 26.66], [-2.02, 1.02, 26.66], [-3.04, 4.08, 24.37], [-1.0, 3.06, 24.37], [-0.99, 3.05, 22.08], [-3.04, 4.08, 21.97], [-3.09, 4.14, 19.62], [-0.99, 3.06, 19.87], [-6.1, 8.17, 31.13], [-5.08, 10.21, 31.33], [0.02, 5.1, 28.94], [-6.1, 8.16, 28.97], [-6.1, 8.16, 26.66], [-7.12, 6.12, 26.66], [0.03, 5.1, 24.37], [-6.1, 8.16, 24.37], [-6.1, 8.16, 22.06], [0.03, 5.1, 21.97], [-0.03, 5.05, 19.61], [-6.1, 8.16, 19.84], [-3.04, 9.19, 31.13], [-6.1, 3.06, 31.33], [-5.08, 10.21, 28.94], [-3.04, 9.19, 28.97], [-3.04, 9.19, 26.66], [-4.06, 7.14, 26.66], [-5.08, 10.21, 24.37], [-3.04, 9.19, 24.37], [-3.04, 9.19, 22.08], [-5.08, 10.21, 21.97], [3.01, 6.16, 19.61], [-3.04, 9.18, 19.87], [-8.14, 4.08, 31.13], [-7.12, 6.13, 31.33], [-2.02, 1.02, 28.94], [-8.14, 4.08, 28.97], [-8.14, 4.08, 26.66], [-5.08, 10.21, 26.66], [-2.02, 1.02, 24.37], [-8.14, 4.08, 24.37], [-8.14, 4.08, 22.07], [-2.02, 1.02, 21.97], [-1.98, 1.1, 19.61], [-8.14, 4.08, 19.91], [-5.08, 5.1, 31.13], [-4.06, 7.15, 31.33], [-7.12, 6.12, 28.94], [-5.08, 5.1, 28.97], [-5.08, 5.1, 26.66], [-6.1, 3.06, 26.66], [-7.12, 6.12, 24.37], [-5.08, 5.1, 24.37], [-5.09, 5.1, 22.08], [-7.12, 6.12, 21.97], [-7.04, 6.08, 19.6], [-5.07, 5.1, 19.87], [-2.02, 6.12, 31.13], [-0.99, 8.17, 31.33], [-4.06, 7.14, 28.94], [-2.02, 6.12, 28.97], [-2.02, 6.12, 26.66], [-3.04, 4.08, 26.66], [-4.06, 7.14, 24.37], [-2.02, 6.12, 24.37], [-2.02, 6.12, 22.09], [-4.06, 7.15, 21.97], [-4.0, 7.2, 19.62], [-2.02, 6.12, 19.96], [-4.06, 2.04, 31.13], [-3.03, 4.08, 31.33], [-6.1, 3.06, 28.94], [-4.06, 2.04, 28.97], [-4.06, 2.04, 26.66], [-1.0, 8.16, 26.66], [-6.1, 3.06, 24.37], [-4.06, 2.04, 24.37], [-4.06, 2.04, 22.06], [-6.1, 3.06, 21.97], [-2.06, 11.15, 19.6], [-4.06, 2.04, 19.84]], "largest_force_eV_per_A": 0.037}, "run_times": ["structure search with the learned potential PET-MAD and D3 (156 atoms): 137 s on 16 vCPUs (AMD EPYC).", "r²SCAN+rVV10 relaxation of a slab in our DFT code, 5 runs (60 to 156 atoms): 30 to 663 s each on 16 vCPUs (AMD EPYC).", "r²SCAN+rVV10 single point of a slab in our DFT code, 5 runs (60 to 156 atoms): 96 to 373 s each on 16 vCPUs (AMD EPYC, Intel Xeon)."]}